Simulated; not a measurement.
{"formula": "LiMgBi", "space_group": "F-43m", "property": "effective masses", "method": {"name": "r²SCAN+rVV10 without spin–orbit coupling or phonons, as the bare bands' conductivity masses, averaged over each edge's carriers at 300 K", "program": "The DFT code and BoltzTraP2 26.3.1", "known_error": "In our tests on two lead chalcogenides, of whose gaps spin–orbit coupling takes much, masses without it were about four times the measured ones or more."}, "notes": ["The distance to the next band is the least at one k-point, among the states within 0.1 eV of the edge.", "Spin–orbit coupling splits a degenerate valence top, and in our tests on nine cubic crystals made the holes' density-of-states mass 1.8 times lighter.", "The remaining notes are on the crystal's structure and ground state.", "The ground state's two gaps alone don't show whether spin–orbit coupling has inverted the bands.", "Without spin–orbit coupling, the gap in r²SCAN+rVV10 of a compound of Pb, Bi or Po can be far wider than the real one, as it is in PbTe and Bi₂Te₃.", "With spin–orbit coupling a gap in r²SCAN+rVV10 is usually too narrow, unless the bands are inverted, so it needn't be nearer the real one than the gap without."], "caution": "Some of these results are doubtful; see the notes after them.", "values": {"electron_mass_mₑ": 0.088, "electron_density_of_states_mass_mₑ": 0.082, "effective_density_of_conduction_states_at_300_K_per_cm3": 5.9e+17, "conduction_bottom_at": "Γ", "distance_to_the_next_conduction_band_eV": 2.35, "hole_mass_mₑ": 0.4, "hole_density_of_states_mass_mₑ": 1.6, "effective_density_of_valence_states_at_300_K_per_cm3": 5.1e+19, "valence_top_at": "Γ", "distance_to_the_next_valence_band_eV": 0.0}, "structure": {"cell": {"a": 6.751}, "sites": [["Li", "4a", 0, 0, 0], ["Mg", "4b", 0.5, 0.5, 0.5], ["Bi", "4c", 0.25, 0.25, 0.25]], "relaxed_in": "r²SCAN+rVV10", "starting_structure": "a calculated one from the Materials Project"}, "ground_state": {"method": "r²SCAN+rVV10", "program": "dft", "energy_above_hull_meV_per_atom": 0, "magnetic_order": "none"}, "notes_on_the_results": {"notes": ["Spin–orbit coupling, which is left out, takes much of HSE06's gap, so the real masses may be far from these, and even several times lighter.", "Three bands meet at the valence top.", "Spin–orbit coupling may invert these bands, which would make these masses false."]}, "run_times": {"this_property": ["r²SCAN+rVV10 single point with band energies, 6 runs (3 atoms, 5×5×5 k-mesh): from 5 s (bands at 35 k-points) to 9 s (bands at 320 k-points) on 4 vCPUs (AMD EPYC), summing to 41 s.", "BoltzTraP2, band interpolation and Boltzmann transport (3 atoms, 4 bands, 519 irreducible k-points): 27 s on 4 vCPUs (Intel Xeon).", "Together these used 4.5 vCPU-minutes."]}}